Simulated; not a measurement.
{"formula": "ScNbIr2Sb2", "space_group": "Pmn2_1", "property": "second-order optical susceptibility", "method": {"name": "r²SCAN perturbation theory to third order, for the electrons at low frequency with the ions held", "program": "The DFT code, with our own scripts for the figures over directions", "known_error": "In our tests on CdTe, ZnGeP₂, GaAs and ZnO, whose gaps in r²SCAN are under 1.5 eV, the largest entries were 1.2, 1.2, 1.35 and 3.2 times those measured with infrared light (ZnO's by Zu et al., arXiv:2304.14532), and a smaller entry was far rougher."}, "notes": ["The response has local fields but no excitons, and keeps r²SCAN's own gap, which is about 0.7 eV on its k-mesh, though a mesh can miss the band edges.", "d is half of χ⁽²⁾, in Voigt's notation with x, y and z along a, b and c. Symmetry, and Kleinman's at low frequency, gives the entries that aren't listed, and all change sign in the inverted crystal.", "A powder's d is Kurtz and Perry's root mean square over orientations, which ignores phase matching. The largest d is a size, without its sign.", "The values leave out spin–orbit coupling."], "caution": "The crystal's structure or ground state is in some doubt; see the notes after the results.", "values": {"powder_d_pm_per_V": 33.0, "largest_d_with_pump_and_harmonic_polarised_alike_pm_per_V": 48.2, "light_polarised_for_that_d": "at θ = 47° from z and φ = 90° from x", "d_pm_per_V": {"d31": 36.8, "d32": -35.2, "d33": -30.7}, "refractive_indices_for_light_polarised": {"along a": 4.004, "along b": 3.984, "along c": 3.993}, "miller_ratio_pm_per_V": 0.01}, "structure": {"cell": {"a": 4.424, "b": 8.835, "c": 6.245}, "sites": [["Sc", "2a", 0, 0.1246, 0], ["Nb", "2a", 0, 0.6238, 0.0133], ["Ir", "2a", 0, 0.3851, 0.2717], ["Ir", "2a", 0, 0.8622, 0.2421], ["Sb", "2a", 0, 0.1197, 0.4971], ["Sb", "2a", 0, 0.6308, 0.5179]], "relaxed_in": "r²SCAN", "starting_structure": "a calculated one from the Open Quantum Materials Database"}, "ground_state": {"method": "r²SCAN", "program": "dft", "energy_above_hull_meV_per_atom": 0, "magnetic_order": "none"}, "notes_on_the_results": {"notes": ["Miller's ratio is the powder's d over the cube of the mean linear susceptibility. The run bounds its own numerical error at 0.08 pm/V in an entry of d.", "The remaining notes are on the crystal's structure and ground state.", "Without spin–orbit coupling, a narrow gap in r²SCAN of a compound of Sb, Te, Hg or Tl can be too wide as well as too narrow."]}, "run_times": {"this_property": ["r²SCAN DFPT Raman tensors and χ⁽²⁾ with their ground state (12 atoms, 60 k-points, 350-point k-mesh for the density and further k-points of its own for the field's response): 13 min on 16 vCPUs (Intel Xeon)."]}}